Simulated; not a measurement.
{"formula": "K3Cu2InF9", "space_group": "C2/m", "property": "magnetic ground state among collinear orders", "method": {"name": "r²SCAN+U (U = 3 eV on Cu)", "program": "dft", "known_error": "It can choose the wrong order, or give one to a crystal that really has none, and on three antiferromagnets of divalent Cu in our tests, r²SCAN with a U made the strongest coupling 1.3 to 1.9 times the measured one. Its competing phases and elements may have used any of our builds. Put on one zero, their energies agreed within 0.13 meV per atom in nine of ten, but about one magnetic run in fifty ended in another state."}, "notes": ["The moments are spins alone, and a site's is that within a sphere whose radius is about 0.4 of its atom's shortest bond.", "A label such as F1 counts that element's sites, in the structure's order.", "With a U, an order of the d orbitals can distort a crystal far more than it really does."], "caution": "Some of these results are doubtful; see the notes after them.", "structure": {"cell": {"a": 9.994, "b": 5.964, "c": 7.3, "beta": 92.47}, "sites": [["K", "2a", 0, 0, 0], ["K", "4i", 0.3299, 0, 0.2987], ["Cu", "4i", 0.3363, 0, 0.8423], ["In", "2c", 0, 0, 0.5], ["F", "2b", 0, 0.5, 0], ["F", "4e", 0.25, 0.25, 0], ["F", "4i", 0.1838, 0, 0.6469], ["F", "8j", 0.0689, 0.2432, 0.3261]], "relaxed_in": "r²SCAN+U (U = 3 eV on Cu)", "starting_structure": "a calculated one from the Alexandria database"}, "values": {"magnetic_order": "ferromagnetic", "kind_of_order_is_decided_in_this_method": false, "net_moment_μB_per_formula_unit": 1.0, "magnetisation_T": 0.054, "site_moments_μB": {"Cu": 0.42, "F1": 0.07}, "spin_polarisation_at_fermi_level_percent": -100, "whole_band_gap_of_the_insulating_spin_eV": 2.61, "list_of_orders": [{"order": "parallel spins", "energy_meV_per_magnetic_atom": 0}, {"order": "spins opposed in none of the Cu–Cu pairs at 3.92 Å, none at 4.18 Å and all at 6.01 Å", "energy_meV_per_magnetic_atom": 1.6}, {"order": "spins opposed in none of the Cu–Cu pairs at 3.92 Å, half at 4.18 Å, half at 6.01 Å and all at 6.09 Å", "energy_meV_per_magnetic_atom": 2.2}, {"order": "spins opposed in none of the Cu–Cu pairs at 3.92 Å, half at 4.18 Å, half at 6.01 Å and none at 6.09 Å", "energy_meV_per_magnetic_atom": 2.3}, {"order": "spins opposed in all of the Cu–Cu pairs at 3.92 Å, all at 4.18 Å and none at 6.01 Å", "energy_meV_per_magnetic_atom": 87}]}, "ground_state": {"method": "r²SCAN+U", "program": "dft", "energy_above_hull_meV_per_atom": 54}, "notes_on_the_results": {"notes": ["By their coarse meshes of k-points, the list's energies can be several meV off.", "The polarisation is averaged over about 0.1 eV, and is negative since it favours the minority spin.", "The crystal's relaxation began in space group P-3m1 with 15 atoms in the primitive cell, and didn't keep that symmetry.", "The lowest calculated mixture of competing phases rests on the fitted energy of Cu, with which that metal's compounds are usually off by 0.1 eV for each of its atoms, and seldom by over 0.3. Alloys and other metal-rich compounds of Cu are left out in r²SCAN+U, and one of them might lower the mixture.", "The magnetic order is undecided, since the lowest states are too close to rank with confidence. One of them has opposed spins and no net moment, and the values are for another. The pairs that F bridges at over 140° are Cu–F–Cu at 3.92 Å (180°) and 4.18 Å (180°).", "This is the lowest state found from 16 collinear starts. The list's distances and energies, per Cu, are from rougher runs with fewer k-points, on the structure relaxed from parallel spins. With the full k-points, and relaxed only where that promised a gain, the best other state lies 1.4 meV per Cu higher. The list leaves out further states, from +3.9 up.", "The electrons with a U may settle in several states, and this is the lowest that a search found in this cell. The orbitals with a U have less symmetry than the starting structure, and the atoms were free to follow. A run that starts from free atoms' orbitals, with high parallel spins, ends instead in another metallic state. That lies 8 meV per atom above the lowest state that a search of the orbitals finds, with both on a starting guess that a learned potential had relaxed and DFT hadn't.", "It is a half-metal, with its gap in the majority spin.", "The crystal comes out as a metal with its U, which suits insulators: a U favours moments, and an order of charges or orbitals that would open a gap can be missed."]}}